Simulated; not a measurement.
{"formula": "ScHfNi2Sn2", "space_group": "P3m1", "property": "orbital make-up of the electronic states", "method": {"name": "r²SCAN, with Löwdin's projections of the states", "program": "our DFT code", "known_error": "In our tests on 61 crystals, our DFT code and VASP agreed within 0.05 eV on a centre and 1 point on a share nine times in ten, but another choice of orbitals often changes a share by 10 to 60% of itself, and typically moves a centre by 0.1 eV, or by 0.3 for an early metal's d and 0.7 for a metal's p."}, "notes": ["Our DFT code projects the states on free atoms' orbitals, made orthogonal by Löwdin's method, and our own script averages over energy, so counts and shares are approximate.", "A shell's centre is the mean energy of the middle 80% of its filled states, over all its element's atoms, and its marks are the means around their 10% and 90% points. Its count includes its share of the bonds, so a formally empty shell has one too.", "Energies are from the Fermi level, and states are counted down to −12 eV, or −17 for Sc 3d, Hf 5d, Sn 5s and Sn 5p. A shell may have gaps between its marks, so its centre is a mean and needn't be a level. Weight in a distant band can pull a mark far out, and the centre too.", "Densities of states are of both spins, and are converged to about 5%, except beside narrow peaks and in dips. Those at the Fermi level are averaged over about 0.1 eV, so beside a steep edge they take in its tail.", "The rest of the states lies in shells that aren't named, such as most elements' outer s, or in no orbital, as between the atoms. Most metals' empty p shells aren't projected on, so their neighbours' counts and shares take in part of that weight.", "The d shell of Sc is wide enough to take in part of the neighbours' states, so its weight in the filled states and at the Fermi level can be too high.", "These states are calculated without spin–orbit coupling, which would split Hf 5d and Sn 5p."], "values": {"filled_shells": {"Sc 3d": {"electrons_per_atom": 1.9, "centre_eV": -1.8, "lower_mark_eV": -5.4, "upper_mark_eV": -0.2}, "Hf 5d": {"electrons_per_atom": 3.1, "centre_eV": -2.18, "lower_mark_eV": -6.0, "upper_mark_eV": -0.3}, "Ni 3d": {"electrons_per_atom": 8.9, "centre_eV": -1.76, "lower_mark_eV": -2.9, "upper_mark_eV": -0.7}, "Sn 5s": {"electrons_per_atom": 1.4, "centre_eV": -7.88, "lower_mark_eV": -9.1, "upper_mark_eV": -4.5}, "Sn 5p": {"electrons_per_atom": 3.2, "centre_eV": -2.77, "lower_mark_eV": -4.9, "upper_mark_eV": -0.6}}, "states_at_the_fermi_level_per_eV_per_atom": 0.65, "mean_states_per_eV_per_atom_in_ranges_from_the_fermi_level": {"−1.5 to 0 eV": 1.06, "−0.3 to 0 eV": 0.87, "0 to 0.3 eV": 0.4, "0 to 1.5 eV": 0.31}, "shares_at_the_fermi_level_percent": {"Ni 3d": 35, "Hf 5d": 23, "Sc 3d": 19, "Sn 5p": 17, "Sn 5s": 1, "the rest": 5}, "states_at_the_fermi_level_per_eV_per_atom_of_its_element": {"Sc 3d": 0.75, "Hf 5d": 0.89, "Ni 3d": 0.68, "Sn 5s": 0.01, "Sn 5p": 0.34}}, "structure": {"cell": {"a": 4.287, "c": 6.85}, "sites": [["Sc", "1a", 0, 0, 0], ["Hf", "1a", 0, 0, 0.4997], ["Ni", "1b", "1/3", "2/3", 0.1632], ["Ni", "1c", "2/3", "1/3", 0.6481], ["Sn", "1b", "1/3", "2/3", 0.7658], ["Sn", "1c", "2/3", "1/3", 0.2617]], "relaxed_in": "r²SCAN", "starting_structure": "a calculated one from the Open Quantum Materials Database"}, "ground_state": {"method": "r²SCAN", "program": "our DFT code", "energy_above_hull_meV_per_atom": 72, "magnetic_order": "none"}, "notes_on_the_results": {"notes": ["Within 1.5 eV of the Fermi level the density of states, per eV and atom and averaged over about 0.1 eV, is highest (2.61) at the lower end of that range. Within 1.5 eV of the Fermi level it is lowest (0.066) at +0.65 eV."]}, "run_times": {"this_property": ["Our DFT code, r²SCAN single point with density of states (6 atoms, 500 k-points, 3,240-point k-mesh for the density of states): 23 s on 16 vCPUs (AMD EPYC)."]}}